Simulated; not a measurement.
{"material": "amorphous Si₇₁H₁₉O₁₀ at 2.207 g/cm³", "family": "covalent amorphous films", "design": {"base": "Si", "second": "H", "second_percent": 19, "third": "O", "third_percent": 10, "fourth": null, "fourth_percent": 0, "packing": 97}, "nominal_atomic_percent": {"H": 19.0, "O": 10.0, "Si": 71.0}, "method": "One cell of this glass, which learned potentials quenched from the melt and DFT then relaxed. One cell's values scatter about the glass's. Springs hindered gas molecules from forming while it was hot, and where there is Si they also hinder any O from bonding to C or H. The density is an input. So fast a quench leaves far more dangling bonds than a real film has, and the composition may really crystallise or unmix. VASP then calculated the cells in r²SCAN+rVV10 at one k-point, without spin. A learned potential proposes how the ions follow a strain or a field, and directions in which it slides are pinned. That can leave one cell's modulus a fifth too high. The moduli are Voigt's averages, an upper bound. Neighbours are counted within 0.4 Å of the sum of their covalent radii but not across four-membered rings, and their means are over the atoms other than hydrogen. The mean bond length averages each kind of bond's median, and leaves out bonds to hydrogen. The formation energy is from the elements' crystals and molecules, with no correction. The electrons' responses are plain r²SCAN's. The spectrum is of independent electrons on a finer mesh, with the empty bands raised by HSE06's shift. The index is at 633 nm, from ε∞ in a finite field, with that spectrum's dispersion.", "check_against_measurements": {"summary": "Against measurements on deposited films, at their measured densities, this method's mean error, and its root-mean-square error in a change, were: Young's modulus 15% high and 31% (9 cases, and 4 with no value); index 31% high and 76% (10 cases, and 7 with no value); dielectric constant κ 4% low and 23% (13 cases, and 1 with no value). Over amorphous materials of all sorts, they were 1% high and 2% for 50 bond lengths, and 1% high and 13% for 53 coordination numbers. The index did no better than predicting no change. No formation energy or thermal conductivity was compared.", "properties": {"Young's modulus": {"bar": "missed, with an error in a change of 31%, against a bar of 22% and 143% for predicting no change", "least_change_taken_as_resolved": "37%"}, "dielectric constant κ": {"bar": "missed, with an error in a change of 23%, against a bar of 15% and 40% for predicting no change", "least_change_taken_as_resolved": "27%"}, "mean bond length": {"bar": "missed, with an error in a change of 2.7% among films, against a bar of 2% and 22% for predicting no change", "least_change_taken_as_resolved": "4%"}, "mean coordination number": {"bar": "missed, with an error in a change of 13% (15% among films), against a bar of 10% and 69% for predicting no change", "least_change_taken_as_resolved": "17%"}}, "failed": {"refractive index": "an error in a change of 76%, against a bar of 3.5% and 18% for predicting no change"}}, "atoms_in_the_cell": {"H": 22, "O": 11, "Si": 81}, "density_g_per_cm3": 2.207, "youngs_modulus_gpa": 93.387, "mean_coordination": 3.761, "mean_bond_length_angstrom": 2.253, "formation_energy_ev_per_atom": -0.213, "pressure_gpa": 1.723, "bulk_modulus_gpa": 64.69, "shear_modulus_gpa": 37.076, "hse06_gap_between_levels_at_gamma_ev": 0.318, "failures": ["It gave no response to a field. Its ε∞ was very uneven or far too large, as a level in the gap can make it, and is left out."], "structure_from_the_learned_potential": {"cubic_cell_side_angstrom": 12.3, "positions_angstrom": {"H": [[0.982, 2.024, 11.479], [11.49, 2.647, 4.554], [7.007, 7.76, 3.791], [7.729, 8.59, 12.272], [7.98, 12.033, 7.559], [5.637, 6.852, 7.038], [6.506, 6.869, 1.568], [5.389, 7.565, 9.206], [5.789, 10.413, 11.645], [7.738, 8.37, 6.136], [9.61, 0.243, 9.191], [11.619, 12.24, 4.571], [6.131, 0.301, 0.245], [10.705, 8.887, 0.225], [8.701, 4.495, 4.675], [9.009, 6.965, 2.757], [7.185, 5.169, 3.025], [10.496, 8.617, 3.406], [9.635, 1.742, 2.119], [5.525, 9.509, 8.868], [7.794, 10.994, 9.727], [10.675, 5.082, 5.683]], "O": [[8.698, 0.324, 5.149], [8.17, 11.12, 0.724], [6.841, 10.625, 5.349], [10.365, 10.225, 8.371], [9.95, 10.693, 11.029], [10.583, 11.68, 1.172], [6.2, 10.708, 2.405], [7.233, 0.67, 2.501], [8.594, 10.796, 3.361], [9.395, 10.278, 5.893], [9.251, 0.845, 11.733]], "Si": [[5.45, 3.235, 1.436], [3.699, 10.356, 4.006], [1.204, 10.745, 0.248], [5.78, 1.587, 11.897], [10.783, 1.505, 8.993], [2.505, 3.023, 7.963], [3.454, 1.647, 11.635], [2.397, 10.103, 8.13], [0.006, 9.055, 5.762], [1.591, 12.016, 7.064], [11.799, 0.194, 6.321], [7.65, 7.406, 11.374], [4.711, 10.49, 8.106], [2.181, 1.386, 4.029], [2.06, 3.586, 3.473], [12.117, 12.278, 1.27], [11.845, 5.614, 8.266], [10.699, 7.817, 4.636], [10.883, 4.503, 2.71], [4.472, 10.168, 0.001], [1.851, 8.207, 6.865], [4.6, 5.839, 6.677], [7.486, 4.198, 1.94], [10.693, 9.712, 9.918], [5.774, 1.387, 2.928], [2.976, 6.815, 5.344], [9.198, 2.874, 2.987], [1.311, 9.995, 3.954], [12.224, 2.093, 0.231], [5.576, 4.434, 5.128], [10.215, 2.115, 11.238], [3.611, 8.117, 11.66], [7.116, 3.88, 9.527], [1.596, 7.94, 10.46], [6.612, 1.606, 9.731], [5.04, 0.783, 6.398], [9.075, 4.115, 10.941], [5.967, 7.589, 2.746], [3.944, 6.658, 3.212], [5.031, 9.587, 2.202], [11.514, 5.652, 4.584], [3.484, 5.05, 8.53], [1.645, 6.643, 8.565], [0.561, 0.201, 9.16], [1.387, 5.073, 5.181], [0.556, 3.829, 1.69], [11.492, 7.855, 0.956], [0.511, 12.159, 3.518], [7.723, 5.272, 5.491], [4.816, 0.493, 8.686], [9.509, 2.647, 7.208], [1.073, 8.94, 1.823], [9.926, 6.36, 1.748], [8.355, 4.627, 7.672], [0.595, 3.921, 7.081], [2.682, 1.273, 9.484], [2.878, 1.449, 6.235], [9.566, 7.58, 9.941], [5.014, 4.827, 10.317], [4.246, 4.378, 3.191], [3.735, 3.925, 12.137], [3.143, 12.0, 0.611], [6.205, 2.235, 5.101], [3.767, 0.133, 2.869], [8.758, 7.344, 5.833], [2.7, 7.289, 1.378], [8.344, 11.073, 4.951], [8.045, 12.264, 9.014], [10.826, 5.588, 10.346], [9.51, 11.636, 12.272], [9.703, 6.572, 7.843], [8.372, 5.537, 0.284], [10.742, 10.503, 6.802], [8.494, 1.951, 5.162], [0.776, 10.177, 10.197], [1.847, 5.307, 0.466], [11.475, 2.484, 6.038], [7.605, 11.408, 2.215], [0.206, 6.508, 11.657], [5.254, 10.861, 5.799], [5.447, 7.088, 10.61]]}}, "structure_relaxed_by_dft": {"cubic_cell_side_angstrom": 12.3, "positions_angstrom": {"H": [[0.964, 2.101, 11.458], [11.555, 2.4, 4.551], [7.015, 7.728, 3.794], [7.743, 8.584, 0.023], [7.688, 11.83, 7.586], [5.698, 6.912, 7.038], [6.518, 6.851, 1.543], [5.378, 7.605, 9.237], [5.762, 10.379, 11.575], [7.747, 8.449, 6.14], [9.44, 0.021, 9.13], [11.391, 12.29, 4.211], [6.136, 0.231, 0.181], [10.696, 8.845, 0.211], [8.732, 4.563, 4.652], [9.015, 6.939, 2.794], [7.153, 5.139, 3.014], [10.531, 8.646, 3.383], [9.673, 1.729, 2.167], [5.606, 9.602, 8.882], [7.565, 10.904, 9.794], [10.723, 5.146, 5.72]], "O": [[8.657, 0.36, 5.194], [8.165, 11.13, 0.727], [6.875, 10.609, 5.351], [10.385, 10.068, 8.374], [9.925, 10.639, 11.017], [10.588, 11.666, 1.124], [6.224, 10.703, 2.422], [7.227, 0.684, 2.505], [8.624, 10.84, 3.375], [9.485, 10.38, 5.905], [9.261, 0.807, 11.662]], "Si": [[5.435, 3.205, 1.383], [3.696, 10.364, 3.953], [1.221, 10.691, 0.221], [5.785, 1.536, 11.862], [11.09, 2.081, 9.001], [2.525, 3.078, 7.844], [3.446, 1.592, 11.552], [2.429, 10.092, 8.202], [0.032, 9.109, 5.746], [1.709, 12.092, 7.277], [11.786, 0.339, 7.078], [7.659, 7.406, 11.413], [4.742, 10.539, 8.119], [2.117, 1.345, 3.978], [2.058, 3.581, 3.506], [12.134, 12.238, 1.197], [11.824, 5.637, 8.253], [10.71, 7.871, 4.637], [10.888, 4.502, 2.745], [4.467, 10.146, 12.283], [1.86, 8.242, 6.86], [4.651, 5.899, 6.687], [7.468, 4.154, 1.943], [10.709, 9.649, 9.947], [5.773, 1.427, 2.907], [3.007, 6.854, 5.35], [9.198, 2.87, 3.012], [1.298, 10.032, 3.923], [12.22, 2.089, 0.229], [5.577, 4.498, 5.116], [10.212, 2.097, 11.227], [3.614, 8.068, 11.692], [7.114, 3.849, 9.487], [1.605, 7.866, 10.482], [6.652, 1.557, 9.702], [5.05, 0.801, 6.332], [9.048, 4.08, 10.952], [5.987, 7.569, 2.728], [3.947, 6.676, 3.218], [5.065, 9.58, 2.184], [11.538, 5.702, 4.591], [3.508, 5.079, 8.5], [1.648, 6.638, 8.542], [0.44, 0.338, 9.379], [1.412, 5.097, 5.183], [0.546, 3.798, 1.728], [11.482, 7.819, 0.956], [0.389, 12.164, 3.476], [7.735, 5.329, 5.461], [4.83, 0.567, 8.63], [9.512, 2.681, 7.223], [1.071, 8.905, 1.82], [9.919, 6.342, 1.763], [8.356, 4.672, 7.646], [0.553, 3.926, 7.074], [2.68, 1.312, 9.346], [2.872, 1.447, 6.163], [9.587, 7.528, 9.996], [5.017, 4.812, 10.294], [4.24, 4.394, 3.166], [3.704, 3.873, 12.087], [3.152, 11.983, 0.589], [6.19, 2.299, 5.077], [3.776, 0.154, 2.848], [8.761, 7.413, 5.836], [2.682, 7.235, 1.384], [8.378, 11.102, 4.968], [7.993, 12.099, 9.016], [10.837, 5.526, 10.348], [9.498, 11.607, 12.241], [9.691, 6.624, 7.848], [8.365, 5.513, 0.301], [10.814, 10.528, 6.859], [8.468, 1.98, 5.183], [0.782, 10.076, 10.222], [1.841, 5.244, 0.474], [11.5, 2.422, 6.042], [7.62, 11.422, 2.225], [0.205, 6.441, 11.672], [5.278, 10.865, 5.764], [5.459, 7.073, 10.626]]}}, "run_times": ["melt and quenches on learned NEPs in LAMMPS, and an anneal on PET-MAD-S 1.6, 6 runs (114 to 117 atoms): 5,055 to 6,121 s each on 4 vCPUs (AMD EPYC).", "r²SCAN+rVV10 relaxation in VASP, 6 runs (114 to 117 atoms): 396 to 1,560 s each on 16 vCPUs (AMD EPYC, Intel Xeon).", "r²SCAN response to a field in VASP, 4 runs (114 to 117 atoms): 1,115 to 2,680 s each on 16 vCPUs (AMD EPYC, Intel Xeon).", "r²SCAN+rVV10 force constants in VASP, 4 runs (114 to 117 atoms): 701 to 1,485 s each on 16 vCPUs (AMD EPYC).", "r²SCAN+rVV10 elastic constants in VASP, 6 runs (114 to 117 atoms): 1,158 to 1,615 s each on 16 vCPUs (AMD EPYC).", "HSE06 levels in VASP, 4 runs (114 to 117 atoms): 97 to 164 s each on 16 vCPUs (AMD EPYC).", "r²SCAN optical spectrum in VASP, 4 runs (114 to 117 atoms): 625 to 1,355 s each on 16 vCPUs (AMD EPYC, Intel Xeon).", "r²SCAN response to a field in VASP (again, by damped steps, as the Born charges had missed their sum rule) (114 atoms): 14,431 s on 16 vCPUs (AMD EPYC)."]}